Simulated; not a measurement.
{"formula": "BiGaO4", "space_group": "Cmmm", "property": "Bader charges", "method": {"name": "r²SCAN, with Bader's analysis of the density", "program": "our DFT code", "known_error": "In our tests on over 100 crystals, our DFT code's and VASP's mean charges of an element differed by 0.01 e in the median, and by about 0.3 e at most, in perchlorates, where our DFT code's match a calculation with all the electrons."}, "notes": ["A Bader charge is not an oxidation state: in a salt it's usually smaller, and in an alloy it also counts how the atoms share the space.", "Our own script averages the atoms' charges, and gives any maximum of the density on a bond between two like atoms of a non-metal or metalloid to those atoms.", "Electrons between the atoms, as in an electride, count as an atom's unless the density has a maximum there.", "The values leave out spin–orbit coupling."], "caution": "The crystal's structure or ground state is in some doubt; see the notes after the results.", "values": {"mean_charges_e": {"Bi": 2.65, "Ga": 2.05, "O": -1.17}, "mean_basin_volumes_Å3": {"Bi": 12.3, "Ga": 7.3, "O": 12.7}}, "structure": {"cell": {"a": 6.554, "b": 6.686, "c": 3.218}, "sites": [["Bi", "2a", 0, 0, 0], ["Ga", "2c", 0.5, 0, 0.5], ["O", "4g", 0.3156, 0, 0], ["O", "4j", 0, 0.2053, 0.5]], "relaxed_in": "r²SCAN", "starting_structure": "a calculated one from the Alexandria database"}, "ground_state": {"method": "r²SCAN", "program": "our DFT code", "energy_above_hull_meV_per_atom": 80, "magnetic_order": "none"}, "notes_on_the_results": {"notes": ["The remaining notes are on the crystal's structure and ground state.", "The ground state's bands, in r²SCAN, touch or overlap only slightly, and that functional can close a real gap."]}, "run_times": {"this_property": ["Our DFT code, r²SCAN single point with Bader charges (6 atoms, 512 k-points): 8 s on 4 vCPUs (AMD EPYC)."]}}